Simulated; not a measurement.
{"formula": "W2FeB2", "space_group": "P4/mbm", "property": "vacancy", "of": {"defect": "W vacancy", "charge": 0}, "method": {"name": "r²SCAN supercell, relaxed in a fixed cell", "program": "dft", "known_error": "In 25 pure metals the vacancy's energy was 0.3 eV from the measured one on average and up to 1.1 eV off; no alloy or metallic compound was checked, and of magnetic compounds only two oxides, whose O vacancies were 0.3 and 0.9 eV too high."}, "notes": ["It is in an antiferromagnetic supercell of 80 atoms that repeats every 10.3 Å.", "In the compound the chemical potential of W is at most its element's, and wherever it is lower, the vacancy costs less by as much.", "The values leave out spin–orbit coupling.", "The remaining notes are on the crystal's structure and ground state.", "r²SCAN can give a metal moments that are too large, or that the real one lacks, and can choose the wrong order."], "caution": "Some of these results are doubtful; see the notes after them.", "values": {"formation_energy_with_its_atom_put_in_its_element_eV": 2.43, "the_same_with_no_atom_moved_eV": 2.69, "element_as": "bcc W (space group Im-3m)", "change_of_net_moment_muB": 0.0}, "structure": {"cell": {"a": 5.785, "c": 3.143}, "sites": [["W", "4g", 0.1781, 0.6781, 0], ["Fe", "2b", 0, 0, 0.5], ["B", "4h", 0.3883, 0.8883, 0.5]], "relaxed_in": "r²SCAN", "starting_structure": "a calculated one from the Materials Project"}, "ground_state": {"method": "r²SCAN", "program": "dft", "energy_above_hull_meV_per_atom": 0, "magnetic_order": "antiferromagnetic"}, "notes_on_the_results": {"notes": ["The energy with no atom moved is rough, since it adds the gain by relaxing as found on the relaxation's coarser k-points.", "Relaxing moves the nearest atoms: 6 B by 0.06 Å inwards on average; 4 Fe by 0.07 Å inwards.", "The final run's finer k-points raised the vacancy's energy by 0.11 eV, which is included. A learned potential (PET-OMat) gave DFT its first guess, and found no other low minimum by pushing the atoms around this vacancy. The potential also relaxed nearby atoms of other elements into the empty site. Only its lowest result was a further starting structure for DFT, with one Fe moved in from 4.3 Å away, though the nearest Fe lies at 2.6 Å. That gave no clearly lower form. Also relaxed: the same site from a starting structure with another element's atom in the empty site, 0.35 eV higher (its largest move is Fe's 4.32 Å and its shortest new contact is B–Fe at 2.25 Å). That comparison is only on the relaxation's coarser k-points."]}, "run_times": {"this_property": ["The learned potential PET-OMat, relaxations of a supercell with a vacancy (79 atoms, 1 defect position): 43 s on 16 vCPUs (AMD EPYC).", "r²SCAN relaxation in a fixed cell, 2 runs (3×3×3 k-mesh, spin-polarised): 1.9 min (80 atoms, 4 steps) and 2.7 min (79 atoms, 5 steps) on 16 vCPUs (AMD EPYC).", "r²SCAN single point, 3 runs (spin-polarised): from 30 s (20 atoms, 768 k-points) to 6.1 min (79 atoms, 192 k-points) on 16 vCPUs (AMD EPYC), summing to 8.0 min.", "r²SCAN single point (20 atoms, 108 k-points, spin-polarised): 20 s on 4 vCPUs (AMD EPYC).", "r²SCAN relaxation in a fixed cell (79 atoms, 3×3×3 k-mesh, spin-polarised, 4 steps): 7.5 min on 16 vCPUs (Intel Xeon).", "r²SCAN single point (79 atoms, 3×3×3 k-mesh, spin-polarised): 5.0 min on 16 vCPUs (Intel Xeon).", "Together these used 6.9 vCPU-hours.", "Its runs, timed or not, include those on the perfect crystal, but not any shared ones behind its element's energy.", "Besides those, the learned potential PET-OMat, relaxations with an atom of another element moved into the empty site: 7 min on 16 vCPUs (Intel Xeon), for 64 vacancies at once."]}}